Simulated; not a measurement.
{"formula": "Sr", "space_group": "Fm-3m", "property": "sound speeds, the Debye temperature, and rough estimates of the thermal conductivity", "method": {"name": "Christoffel's equation for sound, starting from the crystal as relaxed in revTPSS", "program": "VASP 6.6.1", "run_in": "revTPSS", "by_quantity": ["Debye temperature, longitudinal speed of sound, transverse speed of sound: revTPSS, from the elastic constants"], "in_general": "The elastic constants, from strained cells in the ground state's own method, give the speeds and the Debye temperature. Cahill's model gives the conductivity of a glass, and Slack's formula a rough one for the crystal, with no scattering calculated and the anharmonicity guessed from Poisson's ratio. In our test on 51 measured crystals, with r²SCAN's elastic constants, Slack's was typically off by a factor of 2.6, either way. The ground state's own program gives the stresses. Our own scripts fit the elastic constants to them, and apply the published formulas."}, "values": {"longitudinal_sound_speed_of_a_polycrystal_in_km/s": 2.71, "shear_sound_speed_of_a_polycrystal_in_km/s": 1.54, "Debye_mean_of_the_sound_speeds_in_km/s": 1.62, "highest_sound_speed_in_any_direction_in_km/s": 3.18, "lowest_sound_speed_in_any_direction_in_km/s": 0.94, "acoustic_impedance_of_a_polycrystal_in_MRayl": 7.3, "Debye_temperature_from_the_elastic_constants_in_K": 128, "least_lattice_thermal_conductivity_at_300_K_by_Cahill's_model_in_W/(m_K)": 0.22, "lattice_thermal_conductivity_at_300_K_by_Slack's_formula_in_W/(m_K)": null}, "structure": {"cell": {"a": 6.007}, "sites": [["Sr", "4a", 0, 0, 0]], "relaxed_in": "revTPSS", "starting_structure": "a measured one from the Crystallography Open Database"}, "notes_on_the_results": {"notes": ["Sound, from the elastic constants by VASP's revTPSS: in a polycrystal 2.71 km/s lengthwise and 1.54 in shear, from a bulk modulus of 11.3 GPa, a shear modulus of 6.3 GPa and a density of 2.68 g/cm³. Its acoustic impedance is 7.3 MRayl.", "The three waves' speeds in km/s are 2.32, 2.11 and 2.11 along a. Over all directions they range from 0.94 to 3.18.", "Debye temperature: 128 K, from a mean speed of 1.62 km/s, which is over the single crystal's directions and weights the slowest waves most.", "Cahill's model gives 0.22 W/(m K) at 300 K for the conductivity that its lattice would have as a glass, which is roughly the least that it could have.", "In revTPSS it is a metal, whose electrons carry and scatter heat, so Slack's estimate is left out."]}, "run_times": {"this_calculation": ["The learned potential PET-OMat, finite-difference Hessian to precondition DFT's relaxation, 2 runs (1 atom): 1 to 2 s each on 4 vCPUs (AMD EPYC).", "VASP, revTPSS relaxation in a fixed cell for the elastic constants, 2 runs (1 atom, 19×19×19 k-mesh, 1 step): 1.9 to 2.0 min each on 16 vCPUs (AMD EPYC).", "Together these used 62 vCPU-minutes."]}}